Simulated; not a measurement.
{"formula": "HfZrAu2Ge4", "space_group": "P4mm", "property": "plasma frequency and Fermi velocity", "method": {"name": "r²SCAN", "program": "The DFT code and BoltzTraP2 26.3.1", "known_error": "In our tests on 28 metals, its plasma frequencies missed the measured ones by 13% in the median and were mostly too high, most of all in the magnets Fe and FeSn, at 1.7 and 2.6 times the measured."}, "notes": ["BoltzTraP2 interpolated the bands from 910 irreducible k-points. The sums over the Fermi surface are at 300 K, without spin–orbit coupling. The plasma frequency is Drude's, unscreened. All electrons are taken to have one mean free path λ, which isn't calculated. Correlations that make electrons heavier are left out."], "values": {"plasma_frequency_eV": 4.54, "rms_fermi_velocity_1e5_m_per_s": 6.11, "resistivity_times_mean_free_path_1e-16_ohm_m2": 15.4, "lowest_plasma_frequency_eV": 4.08, "highest_plasma_frequency_eV": 4.76, "resistivity_times_mean_free_path_along_best_axis_1e-16_ohm_m2": 14.5, "resistivity_times_mean_free_path_along_worst_axis_1e-16_ohm_m2": 17.7}, "structure": {"cell": {"a": 3.903, "c": 9.441}, "sites": [["Hf", "1a", 0, 0, 0], ["Zr", "1b", 0.5, 0.5, 0.4552], ["Au", "2c", 0.5, 0, 0.7298], ["Ge", "1a", 0, 0, 0.5228], ["Ge", "1b", 0.5, 0.5, 0.9369], ["Ge", "2c", 0.5, 0, 0.2262]], "relaxed_in": "r²SCAN", "starting_structure": "a calculated one from the Open Quantum Materials Database"}, "ground_state": {"method": "r²SCAN", "program": "dft", "energy_above_hull_meV_per_atom": 90, "magnetic_order": "none"}, "notes_on_the_results": {"notes": ["The plasma frequency is 4.76 eV in the ab plane and 4.08 along c, with a root mean square of 4.54. On their own k-mesh, these sums have 0.38 states per eV and atom at the Fermi level.", "The resistivity times λ is 14.5 × 10⁻¹⁶ Ω m² in the ab plane and 17.7 along c, with a harmonic mean of 15.4."]}, "run_times": {"this_property": ["r²SCAN single point with band energies, 2 runs (8 atoms, 294 k-points): 32 s (bands at 147 k-points) and 35 s (bands at 60 k-points) on 4 vCPUs.", "r²SCAN single point with band energies, 5 runs (8 atoms, 294 k-points): from 16 s (bands at 355 k-points) to 26 s (bands at 910 k-points) on 16 vCPUs, summing to 1.8 min.", "BoltzTraP2, band interpolation and Boltzmann transport, 4 runs (8 atoms, 4 bands): from 5 s (60 irreducible k-points) to 14 s (910 irreducible k-points) on 4 vCPUs (AMD EPYC), summing to 32 s.", "Together these used 36 vCPU-minutes."]}}